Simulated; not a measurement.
{"formula": "Ni2Au", "space_group": "Fd-3m", "property": "orbital make-up of the electronic states", "method": {"name": "r²SCAN, with Löwdin's projections of the states", "program": "our DFT code", "known_error": "In our tests on 61 crystals, our DFT code and VASP agreed within 0.05 eV on a centre and 1 point on a share nine times in ten, but another choice of orbitals often changes a share by 10 to 60% of itself, and typically moves a centre by 0.1 eV, or by 0.3 for an early metal's d and 0.7 for a metal's p."}, "notes": ["Our DFT code projects the states on free atoms' orbitals, made orthogonal by Löwdin's method, and our own script averages over energy, so counts and shares are approximate.", "A shell's centre is the mean energy of the middle 80% of its filled states, over all its element's atoms, and its marks are the means around their 10% and 90% points. Its count includes its share of the bonds, so a formally empty shell has one too.", "Energies are from the Fermi level, and states are counted down to −12 eV. A shell may have gaps between its marks, so its centre is a mean and needn't be a level. Weight in a distant band can pull a mark far out, and the centre too.", "Densities of states are of both spins, and are converged to about 5%, except beside narrow peaks and in dips. Those at the Fermi level are averaged over about 0.1 eV, so beside a steep edge they take in its tail.", "The rest of the states lies in shells that aren't named, such as most elements' outer s, or in no orbital, as between the atoms. Most metals' empty p shells aren't projected on, so their neighbours' counts and shares take in part of that weight.", "These states are calculated without spin–orbit coupling, which would split Au 5d.", "The remaining notes are on the crystal's structure and ground state.", "r²SCAN can give a metal moments that are too large, or that the real one lacks, and can choose the wrong order."], "caution": "The crystal's structure or ground state is in some doubt; see the notes after the results.", "structure": {"origin_choice": 2, "cell": {"a": 6.731}, "sites": [["Ni", "16c", 0, 0, 0], ["Au", "8b", 0.375, 0.375, 0.375]], "relaxed_in": "r²SCAN", "starting_structure": "a calculated one from the Alexandria database"}, "values": {"filled_shells": {"Ni 3d": {"electrons_per_atom": 8.9, "centre_eV": -1.71, "lower_mark_eV": -3.9, "upper_mark_eV": -0.4}, "Au 5d": {"electrons_per_atom": 9.7, "centre_eV": -4.73, "lower_mark_eV": -6.3, "upper_mark_eV": -2.1}}, "states_at_the_fermi_level_per_eV_per_atom": 0.81, "mean_states_per_eV_per_atom_in_ranges_from_the_fermi_level": {"−1.5 to 0 eV": 2.21, "−0.3 to 0 eV": 1.06, "0 to 0.3 eV": 0.66, "0 to 1.5 eV": 0.53}, "shares_at_the_fermi_level_percent": {"Ni 3d": 82, "Au 5d": 6, "the rest": 12}, "states_at_the_fermi_level_per_eV_per_atom_of_its_element": {"Ni 3d": 1.0, "Au 5d": 0.15}}, "ground_state": {"method": "r²SCAN", "program": "our DFT code", "energy_above_hull_meV_per_atom": 140, "magnetic_order": "ferromagnetic", "kind_of_order_is_decided_in_this_method": false}, "notes_on_the_results": {"notes": ["Within 1.5 eV of the Fermi level the density of states, per eV and atom and averaged over about 0.1 eV, is highest (3.25) at −1.05 eV. It stays above half of that from −1.28 to −0.28 eV. Within 1.5 eV of the Fermi level it is lowest (0.31) at the upper end of that range.", "The remaining notes are on the crystal's structure and ground state.", "The magnetic order is undecided, since the lowest states are too close to rank with confidence."]}, "run_times": {"this_property": ["Our DFT code, r²SCAN single point with density of states (6 atoms, 9×9×9 k-mesh, 17×17×17 k-mesh for the density of states, spin-polarised): 56 s on 4 vCPUs (Intel Xeon)."]}}